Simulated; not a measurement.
{"formula": "AgIn2Te4", "space_group": "I-4", "property": "electric field gradients and quadrupole couplings", "method": {"name": "r²SCAN+rVV10", "program": "dft", "known_error": "In our tests on 74 crystals, 83 quadrupole couplings of various elements lay typically 10% from the measured ones, and within 25% four times in five, though small ones can be far off."}, "notes": ["The gradients are for atoms at rest. Vzz is the tensor's principal value of largest size. A coupling is the size of eQVzz/h, for the isotope's tabulated quadrupole moment Q (Stone, IAEA, INDC(NDS)-0833, 2021). A site's number counts its element's sites in the structure's order.", "Spin–orbit coupling is left out, which can move the gradients at and beside In and Te. In our tests it moved some heavy elements' by next to nothing, and Bi's in Bi₂Se₃ by over half."], "caution": "Some of these results are doubtful; see the notes after them.", "values": {"sites": {"Ag": {"Vzz_1e21_V_per_m2": -0.51, "asymmetry": 0.0}, "In1": {"Vzz_1e21_V_per_m2": -1.72, "asymmetry": 0.0, "Vzz_axis": "along c", "isotope": "115In", "quadrupole_coupling_size_MHz": 32.1, "highest_NQR_line_MHz": 5.35}, "In2": {"Vzz_1e21_V_per_m2": 2.4, "asymmetry": 0.0, "Vzz_axis": "along c", "isotope": "115In", "quadrupole_coupling_size_MHz": 44.8, "highest_NQR_line_MHz": 7.47}, "Te": {"Vzz_1e21_V_per_m2": -20.9, "asymmetry": 0.58}}}, "structure": {"cell": {"a": 6.138, "c": 12.428}, "sites": [["Ag", "2a", 0, 0, 0], ["In", "2b", 0, 0, 0.5], ["In", "2c", 0, 0.5, 0.25], ["Te", "8g", 0.215, 0.2773, 0.8626]], "relaxed_in": "r²SCAN+rVV10", "starting_structure": "a calculated one from the Open Quantum Materials Database"}, "ground_state": {"method": "r²SCAN+rVV10", "program": "dft", "energy_above_hull_meV_per_atom": 65, "magnetic_order": "none"}, "notes_on_the_results": {"notes": ["By Löwdin's projections, In1's p orbital along the axis of Vzz holds 0.60 electrons, and the two across it 0.59 each on average; In2's p orbital along the axis of Vzz holds 0.58 electrons, and the two across it 0.59 each on average. These counts move charge from anions to cations, so they compare only between sites with like neighbours, and to about 0.03 electron. In our tests an imbalance of under 0.2 electron followed the gradient poorly.", "At Ag and Te, a coarser mesh of k-points may change the gradient by up to a quarter, or by 0.04 × 10²¹ V/m² where it is small."]}, "run_times": {"this_property": ["r²SCAN+rVV10 single point with electric field gradients, 2 runs (7 atoms): 21 s (864 k-points) and 34 s (2,000 k-points) on 16 vCPUs (AMD EPYC).", "r²SCAN+rVV10 single point (7 atoms, 432 k-points): 51 s on 4 vCPUs (AMD EPYC).", "Together these used 18 vCPU-minutes."]}}